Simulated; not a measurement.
{"formula": "Hf3MnIr2", "space_group": "Cmmm", "property": "Mössbauer parameters", "of": {"nucleus": "193Ir"}, "method": {"name": "r²SCAN", "program": "dft", "known_error": "These runs use's own PAW data, which differ from the ground state's."}, "notes": ["Spin–orbit coupling is left out, which can move the gradients at and beside Hf and Ir. In our tests it moved some heavy elements' by next to nothing, and Bi's in Bi₂Se₃ by over half."], "values": {"sites": {"Ir": {"isomer_shift_mm_per_s": 1.5, "quadrupole_splitting_mm_per_s": 1.37, "Vzz_1e21_V_per_m2": 8.89, "asymmetry": 0.04, "Vzz_axis": "along c"}}}, "structure": {"cell": {"a": 4.486, "b": 13.406, "c": 3.346}, "sites": [["Hf", "2a", 0, 0, 0], ["Hf", "4i", 0, 0.3376, 0], ["Mn", "2c", 0.5, 0, 0.5], ["Ir", "4j", 0, 0.167, 0.5]], "relaxed_in": "r²SCAN", "starting_structure": "a calculated one, made by putting other elements into a structure from the Materials Project or the Crystallography Open Database and relaxing it with the learned potential PET-OMat"}, "ground_state": {"method": "r²SCAN", "program": "dft", "energy_above_hull_meV_per_atom": null, "magnetic_order": "none"}, "notes_on_the_results": {"notes": ["The parameters are for atoms at rest. Velocities are for the γ ray of 73 keV. The splitting has the sign of eQVzz, for the ground level's tabulated quadrupole moment Q of +751 mb (Stone, IAEA, INDC(NDS)-0833, 2021).", "By Löwdin's projections in the DFT code, Ir's d orbitals hold 7.97 electrons, and dxy + dx²−y² − (dxz + dyz)/2 − dz² is −0.12, with z along the axis of Vzz. These counts move charge from anions to cations, so they compare only between sites with like neighbours, and to about 0.03 electron. A positive imbalance makes Vzz more positive, but uneven p orbitals, which aren't counted, often outweigh it.", "The isomer shift is against Ir metal, from the density at the nucleus by a straight line that is fitted to the measured shifts of 7 sites. So few sites make the known error itself unsure, and five of them are complex ions, which we calculated in salts of our own choice.", "The remaining notes are on the crystal's structure and ground state.", "We don't give the energy above the hull, which is in doubt."]}, "run_times": {"this_property": ["r²SCAN single point with electric field gradients (6 atoms, 3,672 k-points): 3.9 min on 4 vCPUs (Intel Xeon).", "r²SCAN single point with electric field gradients on a coarser k-mesh as a check (6 atoms, 1,800 k-points): 2.9 min on 4 vCPUs (Intel Xeon).", "r²SCAN single point (6 atoms, 864 k-points): 36 s on 4 vCPUs (AMD EPYC).", "Together these used 30 vCPU-minutes."]}}